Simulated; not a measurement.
{"formula": "Ce4As3", "space_group": "I-43d", "property": "plasma frequency and Fermi velocity", "method": {"name": "r²SCAN+rVV10", "program": "The DFT code and BoltzTraP2 26.3.1", "known_error": "In our tests on 28 metals, its plasma frequencies missed the measured ones by 13% in the median and were mostly too high, most of all in the magnets Fe and FeSn, at 1.7 and 2.6 times the measured."}, "notes": ["BoltzTraP2 interpolated the bands from 72 irreducible k-points. The sums over the Fermi surface are at 300 K, without spin–orbit coupling. The plasma frequency is Drude's, unscreened. All electrons are taken to have one mean free path λ, which isn't calculated. Correlations that make electrons heavier are left out.", "These are the figures of the magnetic order that is given, and can change much with that order.", "Where Ce's 4f states lie at the Fermi level, their correlation can make the real velocity and plasma frequency far lower.", "The remaining notes are on the crystal's structure and ground state.", "r²SCAN leaves the 4f electron of trivalent Ce at the Fermi level, which can make an insulator a metal. A partly filled 4f shell has several states in r²SCAN, and a calculation can end in one that is up to 0.1 eV per atom above the lowest.", "r²SCAN+rVV10 can give a metal moments that are too large, or that the real one lacks, and can choose the wrong order."], "caution": "The crystal's structure or ground state is in some doubt; see the notes after the results.", "structure": {"cell": {"a": 9.064}, "sites": [["Ce", "16c", 0.0688, 0.0688, 0.0688], ["As", "12a", 0.375, 0, 0.25]], "relaxed_in": "r²SCAN+rVV10", "starting_structure": "a calculated one from the Materials Project"}, "values": {"plasma_frequency_eV": 1.21, "rms_fermi_velocity_1e5_m_per_s": 1.81, "resistivity_times_mean_free_path_1e-16_ohm_m2": 68.2, "spin_polarisation_of_current_percent": -18}, "ground_state": {"method": "r²SCAN+rVV10", "program": "dft", "energy_above_hull_meV_per_atom": 19, "magnetic_order": "ferromagnetic", "kind_of_order_is_decided_in_this_method": false}, "notes_on_the_results": {"notes": ["The mean plasma frequency is 0.77 eV for the majority spin and 0.93 eV for the minority spin, which add in squares. In these sums the two spins have 0.27 and 0.19 states per eV and atom, with root-mean-square velocities of 1.52 and 2.16 × 10⁵ m/s. With one relaxation time, the current's spin polarisation is 18%, in favour of the minority spin.", "The remaining notes are on the crystal's structure and ground state.", "The magnetic order is undecided, since the states that were compared may fill their orbitals differently."]}, "run_times": {"this_property": ["r²SCAN+rVV10 single point with band energies, 8 runs (14 atoms, 7×7×7 k-mesh, spin-polarised): from 5.2 min (bands at 16 k-points) to 8.4 min (bands at 320 k-points) on 16 vCPUs (AMD EPYC), summing to 55 min.", "BoltzTraP2, band interpolation and Boltzmann transport, 3 runs (14 atoms, 25 bands): from 7 s (16 irreducible k-points) to 9 s (34 irreducible k-points) on 4 vCPUs, summing to 24 s.", "Together these used 15 vCPU-hours."]}}